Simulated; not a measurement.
{"formula": "Al2(SeO4)3", "space_group": "R-3", "property": "lattice thermal conductivity", "of": {"temperature_K": 600}, "method": {"name": "the phonons' Boltzmann equation with three-phonon, four-phonon and isotope scattering, and wave-like tunnelling between branches, on forces from r²SCAN", "program": "The DFT code, phono3py 4.13 and FourPhonon 1.3, with our own scripts for the force constants", "known_error": "In our test of r²SCAN near 300 K on 7 crystals with such strongly damped phonons, it was typically a factor of 1.4 from the measured value, and mostly too low."}, "notes": ["The crystal is taken as perfectly ordered, and any mixing of its elements on one kind of site, as in a solid solution, would usually lower the conductivity, and greatly if their masses differ widely.", "The conductivity is a mean over directions, for the perfect lattice as it is at 0 K, whether or not that survives to this temperature.", "The force constants were fitted to the forces in 48 randomly displaced supercells, with Born charges found by perturbation theory with r²SCAN.", "The strongest bonds set the cubic forces' share, which says little of a loosely held atom.", "The carriers' medians are weighted by the heat that each mode carries, and that of the free path needn't be the product of the other two. These medians follow whichever modes still carry the heat, so more scattering can raise them.", "Branches are counted from the lowest at each wavevector.", "The phonons' mesh has 225 wavevectors, and a listed mode's share of the heat is that of all its equivalent wavevectors together. The modes nearest Γ also stand for the longer waves that the mesh misses, so their shares, and those of the lowest frequencies, depend on the mesh. The four-phonon rates are sampled at random, so the lifetime and share of a mode that is scattered mostly that way can be far off.", "Tunnelling between branches is in the conductivity, and is left out of the shares of the heat and of the medians.", "An element's sites are numbered in the order in which the structure lists them.", "Wavevectors q are in the reciprocal axes of the conventional cell.", "The remaining notes are on the crystal's structure and ground state.", "The gap in r²SCAN is typically 20 to 30% too narrow, by our tests."], "caution": "Some of these results are doubtful; see the notes after them.", "values": {"conductivity_W_per_m_K": 1.6, "conductivity_by_axis_W_per_m_K": {"a": 1.7, "b": 1.7, "c": 1.4}, "isotopically_pure_conductivity_W_per_m_K": 1.6, "conductivity_in_100_nm_grains_W_per_m_K": 1.5, "conductivity_by_axis_within_one_100_nm_grain_W_per_m_K": {"a": 1.6, "b": 1.6, "c": 1.3}, "frequency_below_which_heat_is_carried_in_100_nm_grains_cm-1": {"50%": 59, "90%": 332}, "percent_of_heat_by_the_lowest_three_branches_in_100_nm_grains": 57, "lattice_thermal_diffusivity_mm2_per_s": 0.57, "isochoric_heat_capacity_MJ_per_m3_K": 2.8, "heat_carriers": {"median_free_path_nm": 7.1, "median_speed_km_per_s": 2.8, "median_lifetime_ps": 2.1, "percent_of_heat_capacity_that_carries_half_the_heat": 0.41}, "frequency_below_which_heat_is_carried_cm-1": {"50%": 54, "90%": 315}, "percent_of_heat_by_frequency_cm-1": {"0 to 50": 43, "50 to 100": 22, "100 to 150": 10, "150 to 200": 8, "200 to 250": 4, "250 to 300": 1, "300 to 350": 3, "350 to 400": 2, "400 to 450": 2, "over 450": 4}, "percent_of_heat_by_branch": {"1": 20, "2": 28, "3": 14, "4": 1, "5": 1, "6": 1, "7 to 102": 34}, "modes_that_carry_the_most_heat": [{"branch": 2, "at": "q = (1/5, 0, 0)", "equivalent_wavevectors": 6, "frequency_cm-1": 34, "speed_km_per_s": 3.7, "lifetime_ps": 8.1, "percent_of_heat": 8.2}, {"branch": 1, "at": "q = (0, 1/5, 1/3)", "equivalent_wavevectors": 6, "frequency_cm-1": 32, "speed_km_per_s": 3.1, "lifetime_ps": 8.0, "percent_of_heat": 4.8}, {"branch": 2, "at": "q = (0, 1/5, 1/3)", "equivalent_wavevectors": 6, "frequency_cm-1": 36, "speed_km_per_s": 3.2, "lifetime_ps": 7.3, "percent_of_heat": 4.6}, {"branch": 1, "at": "q = (1/5, 0, 0)", "equivalent_wavevectors": 6, "frequency_cm-1": 32, "speed_km_per_s": 3.3, "lifetime_ps": 5.4, "percent_of_heat": 4.4}, {"branch": 3, "at": "q = (1/5, 0, 0)", "equivalent_wavevectors": 6, "frequency_cm-1": 52, "speed_km_per_s": 5.2, "lifetime_ps": 2.1, "percent_of_heat": 4.3}, {"branch": 2, "at": "q = (1/5, 0, 1/3)", "equivalent_wavevectors": 6, "frequency_cm-1": 39, "speed_km_per_s": 3.6, "lifetime_ps": 5.3, "percent_of_heat": 4.2}, {"branch": 1, "at": "q = (1/5, 0, 1/3)", "equivalent_wavevectors": 6, "frequency_cm-1": 33, "speed_km_per_s": 3.0, "lifetime_ps": 5.8, "percent_of_heat": 3.3}, {"branch": 3, "at": "q = (0, 0, 1/3)", "equivalent_wavevectors": 2, "frequency_cm-1": 26, "speed_km_per_s": 5.1, "lifetime_ps": 9.6, "percent_of_heat": 2.9}], "heat_capacity_weighted_anharmonic_linewidth_percent_of_frequency": 6.1, "cubic_forces_at_classical_thermal_displacements_percent_of_harmonic": 21, "four_phonon_percent_of_heat_carrying_phonons_scattering": 29, "tunnelling_percent_of_conductivity": 56}, "structure": {"cell": {"a": 8.309, "c": 22.288}, "sites": [["Al", "6c", 0, 0, 0.1422], ["Al", "6c", 0, 0, 0.3514], ["Se", "18f", 0.0024, 0.2871, 0.7489], ["O", "18f", 0.0151, 0.8164, 0.1872], ["O", "18f", 0.0343, 0.1914, 0.0886], ["O", "18f", 0.0895, 0.2149, 0.3998], ["O", "18f", 0.0928, 0.2156, 0.6969]], "relaxed_in": "r²SCAN", "starting_structure": "a calculated one from the Materials Project"}, "ground_state": {"method": "r²SCAN", "program": "dft", "energy_above_hull_meV_per_atom": 0, "magnetic_order": "none"}, "notes_on_the_results": {"notes": ["The conductivity would be 24% higher without four-phonon scattering, and unchanged in the relaxation-time approximation.", "Our own correction for the longest sound waves, which phono3py's mesh samples poorly, gives 7% of the conductivity.", "The grains' walls are taken to scatter every phonon. The conductivity in grains includes 0.90 W/(m K) of tunnelling, which was calculated again with the walls' scattering added to the modes' widths. The values by axis within one grain include tunnelling.", "Tunnelling isn't calculated again for the mean values without four-phonon scattering and with one isotope of each element, but is held at 0.90 W/(m K).", "By the fitted force constants, the lowest optical mode at Γ is 78 cm⁻¹, with 75% of its kinetic energy on O (27% on O4 and 23% on O3) and 25% on Se; and the lowest mode of the waves that double the cell, at q = (1/2, 0, 1/2), is 55 cm⁻¹, with 59% of its kinetic energy on O (24% on O1 and 13% on O2) and 35% on Se. A mode can be low because its atoms are heavy, so these shares needn't show which atom is held most loosely.", "At 600 K its phonons are strongly damped. Heat then also shifts their frequencies, which is left out, and can change the value by a third or more.", "A separate calculation of its harmonic spectrum, by frozen waves, found no imaginary mode at its own wavevectors.", "The remaining notes are on the crystal's structure and ground state.", "Learned potentials relaxed some other structures of this formula and put them higher, and DFT didn't calculate them, so one may still be lower."]}, "run_times": {"this_property": ["Drawing of randomly displaced supercells: 3 s on 4 vCPUs (AMD EPYC).", "r²SCAN single point, 8 runs: from 22 s (136 atoms, 2 k-points) to 2.1 min (170 atoms, 4 k-points) on 4 vCPUs, summing to 8.1 min.", "r²SCAN single point, 8 runs: from 3 s (136 atoms, 4 k-points) to 3 s (170 atoms, 4 k-points) on one H100 GPU, summing to 25 s.", "r²SCAN single point, 36 runs: from 5 s (102 atoms, 2 k-points) to 41 s (170 atoms, 4 k-points) on 16 vCPUs, summing to 11 min.", "r²SCAN DFPT permittivity and Born charges with their ground state (34 atoms, 25 k-points, further k-points of its own for the field's response): 84 s on 4 vCPUs (Intel Xeon Platinum 8375C).", "phono3py and FourPhonon, phonon Boltzmann transport with three-phonon scattering and randomly sampled four-phonon processes, after a fit of force constants to given forces (34 atoms, 225 three-phonon q-points): 6.7 min on 16 vCPUs (Intel Xeon).", "Together these used 5.4 vCPU-hours and 25 s of an H100."]}}